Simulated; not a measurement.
{"series": "Single impacts of Cl at 5 eV on amorphous Si₃N₄, along the normal, aimed at a point 0.1 Å from the highest atom of the first element in the host's formula", "what_changes": "the surface's ending or coverage, and with it the atoms at the aim", "about": "These values are gathered from the members' own records, and the series may have further members that aren't given here. A pair of members is compared in the methods that have both. The methods disagree on it if two put it in opposite orders, each by more than any stated margin, and it's otherwise too close to tell if one is within that margin. Signs are counted likewise. A percentage is null where the mean size is within the margin. Agreement between methods doesn't show that they're right.", "quantities": [{"quantity": "the share of its energy that the projectile takes away, in %", "methods_and_checks": ["Each value is from one trajectory of a neutral atom into a slab at rest, by Born–Oppenheimer dynamics in VASP in the functional that is named. It hasn't been checked against measurements. The periodic cells are small, which can change what leaves and the damage. Such cells were tested against much larger ones with Ar, on a learned potential. Where either cell lost an atom off its top, both lost as many in about 70%. The counts of broken bonds differed by 28% of their mean. Bonds are judged by distance."], "members": [{"member": "a rearranged form of amorphous Si₃N₄ with F and NH", "note": "In r²SCAN: The Cl is reflected, and keeps 0.20 eV (4.0% of its energy). Nothing else leaves within 427 fs. No bond is left broken or new. Its own record lists a doubt.", "r²SCAN": 4.0}, {"member": "a rearranged form of amorphous Si₃N₄ with NH₂ and NH", "note": "In r²SCAN: The Cl stays, and once relaxed lies 0.1 Å beneath the host's top, bonded to 1 Si (2.10 Å). Nothing leaves within 309 fs. Once relaxed, atoms of the slab that have moved by over 1 Å: 2 N and 4 H (the deepest began 2.6 Å beneath the host's top). The furthest move is 1.88 Å. Bonds between its remaining atoms that are broken: 1 Si–N. New ones: none. Its own record lists a doubt.", "r²SCAN": 0.0}]}, {"quantity": "the projectile's greatest depth beneath the top layer of Si atoms, in Å", "methods_and_checks": ["Each value is from one trajectory of a neutral atom into a slab at rest, by Born–Oppenheimer dynamics in VASP in the functional that is named. It hasn't been checked against measurements. That layer's height is the one above which the slab at rest has about one such atom per 30 Å²."], "members": [{"member": "a rearranged form of amorphous Si₃N₄ with F and NH", "note": "Its highest Si, which is bonded to 3 N and 1 F, lies 0.5 Å above that layer, and its highest atom of any kind 2.0 Å. Its own record lists a doubt.", "r²SCAN": -2.1}, {"member": "a rearranged form of amorphous Si₃N₄ with NH₂ and NH", "note": "Its highest Si, which is bonded to 4 N, lies 1.3 Å above that layer, and its highest atom of any kind 3.6 Å. Its own record lists a doubt.", "r²SCAN": -2.45}]}, {"quantity": "the greatest kinetic energy of any of the slab's atoms, in eV", "methods_and_checks": ["Each value is from one trajectory of a neutral atom into a slab at rest, by Born–Oppenheimer dynamics in VASP in the functional that is named. It hasn't been checked against measurements."], "members": [{"member": "a rearranged form of amorphous Si₃N₄ with F and NH", "note": "Its own record lists a doubt.", "r²SCAN": 2.32}, {"member": "a rearranged form of amorphous Si₃N₄ with NH₂ and NH", "note": "Its own record lists a doubt.", "r²SCAN": 1.79}]}, {"quantity": "the potential energy at the step with the greatest force on the projectile, in eV", "methods_and_checks": ["Single points in VASP on structures from one r²SCAN trajectory for each member, counted from the slab at rest and the projectile far away. All the methods share those structures, and what an impact leaves is partly chance, so their agreement doesn't make a jump between members a trend. No such energy has been checked against a measurement."], "members": [{"member": "a rearranged form of amorphous Si₃N₄ with F and NH", "note": "Its own record lists a doubt.", "r²SCAN": 1.72, "r²SCAN+rVV10": 1.62, "PBEsol": 1.45, "RPBE": 1.97}, {"member": "a rearranged form of amorphous Si₃N₄ with NH₂ and NH", "note": "Its own record lists a doubt.", "r²SCAN": 2.86, "r²SCAN+rVV10": 2.65, "PBEsol": 2.18, "RPBE": 3.56}], "agreement": {"margin": 0.2, "all methods": {"on_each_member's_sign": {"agree": 2, "disagree": 0}, "on_each_pair's_order": {"agree": 1, "disagree": 0}}, "r²SCAN+rVV10 against r²SCAN": {"on_each_member's_sign": {"agree": 2, "disagree": 0}, "on_each_pair's_order": {"agree": 1, "disagree": 0}, "mean_difference": -0.155, "mean_absolute_difference_as_percent_of_the_mean_size": 6.8, "mean_absolute_difference_in_changes_between_members_as_percent_of_their_mean_size": 9.6}, "PBEsol against r²SCAN": {"on_each_member's_sign": {"agree": 2, "disagree": 0}, "on_each_pair's_order": {"agree": 1, "disagree": 0}, "mean_difference": -0.475, "mean_absolute_difference_as_percent_of_the_mean_size": 20.7, "mean_absolute_difference_in_changes_between_members_as_percent_of_their_mean_size": 36.0}, "RPBE against r²SCAN": {"on_each_member's_sign": {"agree": 2, "disagree": 0}, "on_each_pair's_order": {"agree": 1, "disagree": 0}, "mean_difference": 0.475, "mean_absolute_difference_as_percent_of_the_mean_size": 20.7, "mean_absolute_difference_in_changes_between_members_as_percent_of_their_mean_size": 39.5}}}]}